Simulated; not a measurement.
{"formula": "PuP2S6", "space_group": "P4_2/m", "property": "refractive index and optical absorption", "method": {"name": "r²SCAN+rVV10 by independent particles, moved to HSE06's gap, without excitons, local fields, phonons or spin–orbit coupling", "program": "dft", "known_error": "We have no test on magnets, and in our tests on 54 other crystals with direct gaps over 1.2 eV, it missed the refractive index measured below the gap by 3% on average."}, "notes": ["Spin–orbit coupling, which is left out, splits a partly filled f shell, and may change the gap and this spectrum markedly.", "The onsets share the error of HSE06's gap. We have no test on such magnets, and in our tests on four magnetic dioxides of actinides HSE06 missed the measured gap by 0.3 eV on average.", "The remaining notes are on the crystal's structure and ground state.", "A partly filled 5f shell has several states in r²SCAN, and a calculation can end in one that is up to 0.1 eV per atom above the lowest, with another gap and another ranking of the magnetic orders.", "r²SCAN puts the filled 5f levels of plutonium too high and the empty ones too low, so the real gap may be much wider than r²SCAN's.", "r²SCAN+rVV10 can choose the wrong magnetic order, or give one to a crystal that really has none."], "caution": "Some of these results are doubtful; see the notes after them.", "values": {"refractive_index_at_long_wavelengths": 2.57, "electronic_permittivity": 6.61, "refractive_index_at_589_nm": 2.33, "refractive_index_at_589_nm_by_polarisation": {"across c": 2.09, "along c": 2.77}, "birefringence_at_long_wavelengths": 0.296, "birefringence_at_589_nm": 0.8, "abbe_number": null, "onset_of_direct_absorption_at_1_per_μm_eV": 1.4, "onset_above_band_gap_eV": 0.09, "onset_of_direct_absorption_at_10_per_μm_eV": 1.74, "direct_absorption_at_589_nm_per_μm": 16, "efficiency_of_an_ideal_solar_cell_0.5_μm_thick_by_direct_absorption_percent": 30.6}, "structure": {"cell": {"a": 6.832, "c": 9.743}, "sites": [["Pu", "2e", 0, 0, 0.25], ["P", "4j", 0.0602, 0.3476, 0], ["S", "4j", 0.1808, 0.8276, 0], ["S", "8k", 0.2186, 0.3177, 0.1725]], "relaxed_in": "r²SCAN+rVV10", "starting_structure": "a guess, made by putting other elements into another crystal's structure, and relaxing or resizing it with learned potentials"}, "ground_state": {"method": "r²SCAN+rVV10", "program": "dft", "energy_above_hull_meV_per_atom": 0, "magnetic_order": "antiferromagnetic"}, "notes_on_the_results": {"notes": ["Every transition is moved up by 0.70 eV, which makes the least direct gap 1.38 eV, as in HSE06. The band gap in HSE06 is 1.32 eV, and without phonons nothing is absorbed between the two.", "The transition across r²SCAN+rVV10's least direct gap is weak: its Kane energy 2|p|²/m is 0.03 eV, as a mean over polarisations (0.00 across c and 0.09 along c). No transition at that point up to 3.0 eV higher has a mean Kane energy of 1 eV.", "Some polarisation reaches 1 per μm at 1.38 eV, and at 1.49 eV all of them do, a spread of 0.11 eV. By axis, it is first reached at 1.48 eV across c and 1.38 eV along c.", "Up to 8 eV, the mean ε₂, smoothed by 0.1 eV, has peaks of 4.5 at 1.9 eV and 7.0 at 6.6 eV.", "Light of 589 nm lies above the direct gap, so the index there is the real part of a complex one, which we haven't tested and which can change fast with the wavelength. The mean index doesn't rise from 656 nm to 486, where it is 2.83 and 2.30, so it has no Abbe number.", "Sunlight (AM1.5G) offers 35.5 mA/cm² above the band gap of 1.32 eV, of which a film 500 nm thick on a mirror, with no reflection at its front, absorbs 32.6 by direct transitions. With only the radiative loss of a perfect absorber with that gap, a film's efficiency would be 30.6%. That is as uncertain as the absorption near the edge.", "The shift exceeds the gap that it corrects, so the strength of the absorption near the edge is uncertain. Where that absorption is strong, the index is uncertain too, even at long wavelengths. In a magnet one shift for all transitions is crude, and those within an ion's own shell, which colour many such crystals, are missing. Its magnetic order, with its orbitals, has less symmetry than the given structure, and so adds to any difference between polarisations. Domains, or warmth, would average that part out. Local fields, which are strong in a molecule or a molecular ion, would lower the index most along its bonds, and can halve the birefringence. With Pu, spin–orbit coupling could lower the edge by anything from almost nothing to about 1.2 eV, and no value from this spectrum is corrected for that. If p, d or f levels of Pu form a band edge, spin–orbit coupling mixes them, which can brighten a weak or forbidden transition, though not one that parity forbids, and can shrink the spread between polarisations. r²SCAN+rVV10 misplaces the f levels of Pu, so the transitions from or to them are unreliable.", "The order of its spins splits polarisations that the given structure makes alike, so the spread of the onsets is unsure, and the birefringence may owe something to that order.", "The remaining notes are on the crystal's structure and ground state.", "The ground state's moments on plutonium are the spins alone, without the orbital moments that spin–orbit coupling brings. The real moments on plutonium, and their order, may be quite different, or they may vanish.", "In its magnetic order, a distortion strains the crystal by up to 1.5% and shifts atoms by up to 0.04 Å, which is averaged out in the structure that is given."]}, "run_times": {"this_property": ["HSE06 single point with band energies, 2 runs (36 atoms, 9 k-points, bands at 9 k-points, spin-polarised): 16 to 26 min each on 32 vCPUs (Intel Xeon).", "PBEsol+U single point, 2 runs (36 atoms, 6 k-points, spin-polarised): 32 s to 1.8 min each on 4 vCPUs (Intel Xeon).", "PBEsol+U search for the lowest filling of the orbitals (36 atoms, 6 k-points, spin-polarised, light settings): 5.1 min on 4 vCPUs (Intel Xeon).", "r²SCAN+rVV10 single point with independent-particle optics, 2 runs (36 atoms, 64 k-points, spin-polarised): 4.2 min (1 k-point for the optics, 102 empty bands) and 58 min (212 empty bands, k·p interpolation between the k-points) on 16 vCPUs.", "Together these used 39 vCPU-hours."]}}